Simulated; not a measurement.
{"property": "adsorption energy", "adsorbate": "Si(nPr)Cl3", "adsorbate_name": "trichloro(propyl)silane", "adsorbate_formula": "C3H7Cl3Si", "surface": "Ru(0001), with a quarter layer of O in hcp hollows (2×2)", "series": ["Adsorption of Si(nPr)Cl3 on metals with adsorbed O, changing the metal, with its usual cover of O", "Adsorption of Si(nPr)Cl3 on the metals, nitrides and oxides that meet in selective deposition, changing the surface", "Adsorption of Si(nPr)Cl3 on Ru(0001), changing how the surface is ended"], "definition": "The energy of the slab with one adsorbate, less those of the relaxed clean slab and the free adsorbate, so that a negative one means binding. It has no zero-point, thermal or spin–orbit term.", "method": "Plane-wave PAW DFT, with a dipole correction and Gaussian smearing of 0.2 eV, extrapolated to none. r²SCAN+rVV10 relaxed the slabs at a cutoff of 570 eV with a shifted 2×2 mesh, and their energies are single points with a shifted 3×3 mesh. rev-vdW-DF2 and vdW-DF2 each relaxed the lowest structure and its references again, with no search of its own (so a looser form may be lower in it) and with the slab scaled to its own lattice, at 510 eV (570 for vdW-DF2). The free adsorbate is in a box, at Γ with 0.01 eV of smearing, relaxed from a conformer that the learned potential OrbMol chose. The DFT code's cutoffs are the middle of a smooth edge, and its single points have its search for lower electronic states. The slab's runs have no spin.", "slab": "The slab was cut from the bulk crystal, with 4 atomic layers. The lowest 2 are held at the bulk's places. Its cell has 64 Ru and 4 O, and one adsorbate on one side, which is 0.99 per nm².", "search": "The learned potential PET-MAD with D3 and another learned potential proposed poses from 240 starts and 48 further moves. DFT took a few steps in 13 trials, and went on to relax 3. The search was for the whole molecule, and didn't look for its reactions, whose products may lie much lower. Starts were put in contact, so a barrier may lie between the gas and a structure here.", "known_errors": "This sort of face wasn't checked against measurements. On others r²SCAN+rVV10 mostly bound small adsorbates too strongly, with mean errors of 23% for atoms, radicals and CO on bare metals, 31% for other molecules there and 41% on bare conducting compounds. Against the RPA on its own structures, on Cu, Ru, Mo and TiN, r²SCAN+rVV10 bound molecules more strongly by 0.42 eV on average (44%, in 38 cases), and atoms and radicals by 0.45 eV (12%, in 17). rev-vdW-DF2 did so by 21% and 13%. In 70 random cases, two searches that were at least as thorough as this one differed by over 0.05 eV in five (by up to 1.2 eV, or about 50%), and in a sixth only one of them found a minimum with the molecule whole. So a lower structure is missed in a few per cent or more. In 25 cases, 1.3 to 2 times the area moved the energy by 0.02 eV on average (1%), and 0.19 at most. On ten metallic faces two more held layers moved CO's and O's energies by 0.06 eV on average (2%), and by 0.13 at most.", "adsorption_energy_eV": {"r²SCAN+rVV10": -1.17, "rev-vdW-DF2": -0.92, "vdW-DF2": -0.7}, "agreement": "The 3 functionals agree on the sign. They span 0.47 eV, or 40% of r²SCAN+rVV10's value.", "lower_product_from_another_start": {"about": "So in r²SCAN+rVV10 the whole adsorbate is at best metastable. The barrier to this wasn't calculated and may be high, and other products may lie lower.", "binding": "It is split into C3H7ClSi (bonded to the surface's O and Ru) and 2 × Cl (bonded to the surface's Ru). Within the adsorbate 2 Si–Cl bonds opened. Within the slab 1 Ru–O bond opened.", "energy_from_the_same_zero_eV": {"r²SCAN+rVV10": -2.88, "rev-vdW-DF2": -2.56, "vdW-DF2": -1.47}}, "log10_of_the_desorption_rate_per_s": {"about": "Only an estimate, which takes the binding energy for the barrier. Its prefactor of 1e16 per second is assumed, and could be off by two or three powers of ten. Each 0.1 eV of error in the energy is about another, and r²SCAN+rVV10 mostly binds too strongly, so the true rate is probably higher, and may lie outside the range. A reaction may come first.", "150 °C": {"r²SCAN+rVV10": 2, "range_over_the_functionals": [2, 8]}, "300 °C": {"r²SCAN+rVV10": 6, "range_over_the_functionals": [6, 10]}}, "in_r²SCAN+rVV10": {"geometry": {"about": "A bond here is a distance within 0.4 Å of the sum of two covalent radii, or 0.3 Å with H.", "binding": "1 of its Cl is bonded to 1 Ru of the surface.", "bonds_to_the_surface": {"adsorbate Cl (which had bonds to 1 Si) to surface Ru": {"ang": [2.62], "bond_index_ICOBI": [0.18]}}, "height_of_its_lowest_Cl_over_the_outermost_O_ang": 1.44, "its_most_changed_bonds_free_and_adsorbed_ang": {"Si–Cl": [[2.04, 2.106], [2.042, 2.033], [2.041, 2.042]], "C–H": [[1.092, 1.116], [1.096, 1.1], [1.094, 1.092], [1.093, 1.094]]}, "largest_move_in_the_slab_but_for_H_ang": {"Ru": 0.05}, "shortest_distance_to_its_periodic_images_ang": 4.43}, "parts_of_the_energy_eV": {"straining_the_slab": 0.03, "straining_the_adsorbate": 0.18, "between_its_periodic_images_without_the_slab": -0.02, "joining_the_two_in_those_shapes": -1.36}, "rVV10's_term_within_the_whole_eV": -0.72, "bader_charges_e": {"net_on_the_adsorbate's_atoms": 0.05, "at_its_closest_bonds_before_and_after": {"adsorbate Cl (which had bonds to 1 Si)": [-0.78, -0.74], "surface Ru": [-0.01, 0.05]}}, "dipole_of_the_free_adsorbate_debye": 2.16, "work_function_clean_and_covered_eV": [5.29, 4.59], "d_band_centre_of_the_clean_site_from_the_fermi_level_eV": {"Ru": -1.64}, "structure": {"about": "In Å, from the slab's nearest atom, with z along the outward normal.", "cell_ang": [[10.788, 0.0, 0.0], [-5.394, 9.343, 0.0], [0.0, 0.0, 28.0]], "adsorbate": ["Si -4.06 -0.70 3.95", "C 0.03 -0.03 3.16", "C -1.18 -0.74 3.76", "C -2.43 0.14 3.67", "H 0.27 0.91 3.66", "H -0.20 0.26 2.11", "H 0.92 -0.66 3.15", "H -1.34 -1.68 3.22", "H -0.97 -1.00 4.80", "H -2.50 0.60 2.68", "H -2.38 0.97 4.38", "Cl -5.52 0.07 2.64", "Cl -4.07 -2.72 3.78", "Cl -4.82 -0.24 5.79"], "nearest_atoms_of_the_slab": ["Ru 0.00 0.00 0.00", "O -2.70 -1.55 1.20", "Ru -5.38 0.00 0.03", "Ru -2.69 0.09 0.05", "O 2.70 -1.56 1.21", "O 0.01 3.11 1.22", "Ru -1.42 2.30 0.07", "Ru -1.26 -2.39 0.07", "Ru 1.44 2.29 0.08", "O -5.38 3.11 1.21", "Ru -3.95 2.30 0.07", "Ru 1.27 -2.38 0.07", "Ru 2.69 0.09 0.07", "Ru -6.82 2.30 0.07", "Ru -4.12 -2.39 0.06", "Ru -6.66 -2.40 0.07"]}}, "as_the_other_functionals_relaxed_it": {"rev-vdW-DF2": {"lattice_longer_by_percent": 0.5, "bond_from_its_Cl_to_Ru_ang": 2.62}, "vdW-DF2": {"lattice_longer_by_percent": 3.6, "binding": "Its Cl is near enough to the surface's Ru for a long or partial bond.", "distance_from_its_Cl_to_Ru_ang": 3.02}}, "orbital_levels_from_the_vacuum_eV": {"about": "An empty level within 1.2 eV of the vacuum is left out.", "r²SCAN+rVV10": {"free_adsorbate": {"highest_filled": -7.87}}}, "runs_below": "They are those on the slab with its adsorbate, and any that ran out of memory. The references' had like inputs, and are left out with their warnings. The first steps were stopped after six on purpose, which the DFT code can call a failure.", "run_times": ["relaxations with a learned potential, and not DFT (82 atoms): 34 s on one shared H100.", "search for poses with the learned potential PET-MAD-S 1.6.0 and D3 (82 atoms): 804 s on 16 vCPUs (AMD EPYC).", "r²SCAN+rVV10 first steps from several poses in the DFT code, 4 runs (82 atoms): 737 to 1,478 s each on 8 vCPUs (AMD EPYC).", "r²SCAN+rVV10 relaxation, 3 runs (82 atoms): 126 to 1,744 s each on 8 vCPUs (AMD EPYC).", "r²SCAN+rVV10 single point, 2 runs (82 atoms): 487 to 724 s each on 8 vCPUs (AMD EPYC).", "rev-vdW-DF2 relaxation, 2 runs (82 atoms): 371 to 403 s each on 8 vCPUs (AMD EPYC).", "rev-vdW-DF2 single point, 2 runs (82 atoms): 154 to 159 s each on 8 vCPUs (AMD EPYC).", "vdW-DF2 relaxation, 2 runs (82 atoms): 553 to 689 s each on 8 vCPUs (AMD EPYC).", "vdW-DF2 single point, 2 runs (82 atoms): 107 to 156 s each on 8 vCPUs (AMD EPYC)."]}